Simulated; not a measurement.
{"title": "The binding of Mg–N pairs in Cu", "host": {"structure": "face-centred cubic", "space_group": "Fm-3m (225)", "sites_in_the_supercell": 108, "its_shortest_side_Å": 10.7}, "method": "Plane-wave PAW DFT in VASP 6.6.1, at 0 K and with no zero-point energy, in one periodic supercell of the ideal crystal. The learned potential PET-MAD proposed starts, and r²SCAN relaxed them. PBEsol and RPBE are single points on those structures, scaled to each one's own volume, and might themselves prefer others. All three share r²SCAN's corrections for a denser k-mesh and for elastic images. Relaxations were at a fixed lattice, at 420 eV on a 2×2×2 shifted mesh. The pairs' began shaken, and any symmetry that they nearly ended with was then made exact. The guests' values are from final single points at 500 eV, on a 4×4×4 shifted mesh, with Gaussian smearing of 0.2 eV extrapolated to none. The denser mesh is 6×6×6 shifted, with r²SCAN's density held, so VASP warns of its stress and forces, which aren't used. The potential relaxed 33 placings of the pair, and r²SCAN 3 of those: the nearest few, and the potential's lowest. So a lower form, or a bound one further apart, can have been missed. Sites are compared without the correction for images, with a replaced atom going to the bulk. No run with a guest had spin.", "definitions": "A binding energy is the total energy of the two lone guests' cells, less that of the pair's cell and the perfect one, so it's positive where they attract. It's corrected for each cell's elastic energy with its periodic images, by point dipoles in an anisotropic continuum, from r²SCAN's stresses and stiffness in all three methods. Each guest is on the site that r²SCAN found lowest for it alone, of those listed as tried, and may shift in a pair. Only the lowest place of each sort is given, and another, such as a second kind of void, can lie within 0.03 eV. The host lacks only the atoms that the guests replace. No further vacancy, antisite or third guest takes part, and nothing precipitates, though any of those may lie far lower. Spins are collinear, with no spin–orbit coupling. A relaxation volume is that by which the free crystal would swell, and a moment is that in the atom's own sphere. A guest's neighbours are the host's atoms up to 0.35 Å beyond its nearest. A lone guest's offset of under 0.1 Å from its site may only be left from a shaken start.", "lab_check": "Pairs of a substitutional and an interstitial guest missed our mark against measurements. For O with Ti, V and Ta in Nb, r²SCAN binds too weakly by 0.19, 0.14 and 0.24 eV (27, 25 and 80%), so its mean error is 37% of their mean binding, where the mark was 30%. The signs and the order are right. Those measurements (Lauf and Altstetter, Acta Metall. 27, 1979) rest on a model of trapping in alloys of a few per cent. No other host, and no interstitial but O, was checked.", "known_errors": "The cell's size is probably the largest error. Going from 108 to 256 atoms moved r²SCAN's binding energy of the closest pair by 0.004 eV (2%) for Al–Al in Cu and 0.005 (10%) for Cu–Cu in Al, but by 0.08 (48%) for Ti–O in Al, whose greatest fell by 0.06 (60%). So one of under about 0.1 eV may be the cell's, even where the methods agree. Relaxing at the coarser settings can leave 0.02 eV, which is 20% of a weak binding of 0.1 eV. In five cases, denser meshes moved r²SCAN's by up to 0.024 eV (at most 14% of a case's largest), and the other two methods', with the shared correction, by up to 0.04 (at most 42%). In two, a higher cutoff with harder datasets moved them by up to 0.008 eV (5%). Those tests moved a lone guest's relaxation volume by up to 1.3 Å³ (20%). A harder search with the same potential, from another seed, found no lower pair in 6 of 6 cases. All these tests were in Al or Cu, but for one of the self-consistent mesh in Mo. Halving the smearing moves a binding energy by 0.005 eV on average (5% of a weak one), and by up to 0.025. No second code has repeated these values.", "host's_volume_per_atom_Å³": {"r²SCAN": 11.39, "PBEsol": 11.31, "RPBE": 12.41}, "lone_guests_in_r²SCAN": {"Mg": {"site": "in place of Cu", "neighbours_Å": "12 Cu at 2.58", "off_its_site_Å": 0.0, "Bader_charge": 1.53, "principal_elastic_dipoles_eV": [5.0, 5.0, 5.0]}, "N": {"site": "between the sites", "other_sites_tried_eV_above_it": {"off-centre in a vacancy of Cu": 0.79}, "neighbours_Å": "6 Cu at 1.92", "Bader_charge": -1.2, "relaxation_volume_Å³": 10.0, "principal_elastic_dipoles_eV": [10.2, 10.2, 10.2]}}, "pairs": [{"distance_Å": 2.0, "binding_energy_eV": {"r²SCAN": 0.394, "PBEsol": 0.339, "RPBE": 0.367}, "of_which_the_corrections_eV": {"for_images": 0.022, "to_the_densest_mesh": -0.001}, "r²SCAN": {"shared_neighbours": 4, "host's_largest_move_Å": 0.18, "Mg": {"neighbours_Å": "4 Cu at 2.52, 4 Cu at 2.62, 4 Cu at 2.73", "off_its_site_Å": 0.13, "Bader_charge": 1.55}, "N": {"neighbours_Å": "1 Cu at 1.89, 4 Cu at 1.92", "Bader_charge": -1.35}}}, {"distance_Å": 3.05, "binding_energy_eV": {"r²SCAN": 0.104, "PBEsol": 0.113, "RPBE": 0.088}, "of_which_the_corrections_eV": {"for_images": 0.022, "to_the_densest_mesh": -0.001}, "r²SCAN": {"shared_neighbours": 3, "host's_largest_move_Å": 0.18, "Mg": {"neighbours_Å": "3 Cu at 2.57, 6 Cu at 2.59, 3 Cu at 2.62", "off_its_site_Å": 0.01, "Bader_charge": 1.53}, "N": {"neighbours_Å": "3 Cu at 1.91, 3 Cu at 1.94", "Bader_charge": -1.22}}}, {"distance_Å": 4.05, "binding_energy_eV": {"r²SCAN": 0.015, "PBEsol": 0.01, "RPBE": 0.016}, "of_which_the_corrections_eV": {"for_images": 0.021, "to_the_densest_mesh": 0.002}, "r²SCAN": {"shared_neighbours": 1, "host's_largest_move_Å": 0.15, "Mg": {"neighbours_Å": "1 Cu at 2.53, 1 Cu at 2.56, 4 Cu at 2.57, 1 Cu at 2.58, 3 Cu at 2.59, 2 Cu at 2.61", "off_its_site_Å": 0.03, "Bader_charge": 1.53}, "N": {"neighbours_Å": "1 Cu at 1.91, 5 Cu at 1.92", "Bader_charge": -1.21}}}], "greatest_binding_energy_of_these_eV": {"r²SCAN": 0.394, "PBEsol": 0.339, "RPBE": 0.367}, "the_methods'_agreement": {"the_closest_form": "attracts in r²SCAN, PBEsol and RPBE", "each_method's_lowest_form": "attracts in r²SCAN, PBEsol and RPBE", "methods_that_prefer_another_form_than_r²SCAN's_by_over_0.02_eV": "none"}, "pairing_constant": {"about": "The number of pairs over the product of the lone guests' numbers, all three counted per host atom, in a dilute solution at equilibrium. It's summed over the listed forms that bind, each by its number of orientations, and has no vibrational or magnetic entropy, so it's good only to an order of magnitude at best. It's less sure where a lone guest rattles on its site, as F does in Cu, whose 24 orientations could as well count as one. The guests may not move fast enough to reach it.", "log10_at_100_°C": {"r²SCAN": 6.1, "PBEsol": 5.4, "RPBE": 5.7}, "log10_at_400_°C": {"r²SCAN": 3.7, "PBEsol": 3.3, "RPBE": 3.5}}, "atoms_near_r²SCAN's_lowest_pair_Å": "Mg 0.00 0.00 0.00; N 0.00 0.00 2.00; Cu 0.00 0.00 3.89; Cu 1.92 0.00 1.94; Cu -1.92 0.00 1.94; Cu 0.00 1.92 1.94; Cu 0.00 -1.92 1.94; Cu 1.86 0.00 -1.71; Cu -1.86 0.00 -1.71; Cu 0.00 1.86 -1.71; Cu 0.00 -1.86 -1.71; Cu 1.85 1.85 0.10; Cu -1.85 1.85 0.10; Cu 1.85 -1.85 0.10; Cu -1.85 -1.85 0.10; Cu 1.81 1.81 3.74; Cu -1.81 1.81 3.74; Cu 1.81 -1.81 3.74; Cu -1.81 -1.81 3.74", "run_times": ["a reference's energy against its size, by r²SCAN in VASP (1 atoms): 138 s on 32 vCPUs (AMD EPYC).", "a reference's energy against its size, by PBEsol in VASP (1 atoms): 50 s on 32 vCPUs (AMD EPYC).", "a reference's energy against its size, by RPBE in VASP (1 atoms): 55 s on 32 vCPUs (AMD EPYC).", "a relaxation by r²SCAN at the quick settings, in VASP, 9 runs (108 to 109 atoms): 539 to 1,697 s each on 32 vCPUs (AMD EPYC, Intel Xeon).", "the strained host, for its stiffness, by r²SCAN in VASP, 6 runs (1 atoms): 391 to 592 s each on 32 vCPUs (AMD EPYC).", "tests of the perfect cell for a distortion and a moment, by r²SCAN in VASP (108 atoms): 4,659 s on 32 vCPUs (AMD EPYC).", "a single point by r²SCAN at the final settings, and on a denser mesh with its density held, in VASP, 7 runs (108 to 109 atoms): 1,331 to 8,414 s each on 32 vCPUs (AMD EPYC, Intel Xeon).", "a search with the learned potential PET-MAD, 6 runs: 26 to 166 s each on 8 vCPUs (AMD EPYC, Intel Xeon).", "a single point by PBEsol at the final settings, in VASP, 6 runs (108 to 109 atoms): 366 to 1,935 s each on 32 vCPUs (AMD EPYC, Intel Xeon).", "a single point by RPBE at the final settings, in VASP, 6 runs (108 to 109 atoms): 449 to 1,585 s each on 32 vCPUs (AMD EPYC, Intel Xeon)."]}